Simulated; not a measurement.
{"series": "Si–Si + HF → Si–F + H–Si, at the vacancy that O107 leaves in a stack of HfO₂/SiO₂ on Si(001), and in stacks of the same bonding, by the channel's share of Ge", "what_changes": "the channel's share of Ge", "about": "These values are gathered from the members' own records, and the series may have further members that aren't given here. A pair of members is compared in the methods that have both. The methods disagree on it if two put it in opposite orders, each by more than any stated margin, and it's otherwise too close to tell if one is within that margin. Signs are counted likewise. A percentage is null where the mean size is within the margin. Agreement between methods doesn't show that they're right.", "quantities": [{"quantity": "the barrier from the start, in eV", "methods_and_checks": ["Plane-wave PAW DFT, with waves that fade out about a cutoff of 510 eV and end at 561, the one k-point (¼, ¼, ¼) and 0.01 eV of Gaussian smearing. A learned potential proposed each route, and r²SCAN and HSE06 each relaxed its ends and its elastic band, unless a member's note says otherwise. The other hybrids are single points on HSE06's path, and the other functionals on r²SCAN's. Each member has its own lowest route, so the partner atoms can differ, as well as what the series changes. A route has a start and an end. Each is this route's own local minimum, with the reactants or the products side by side, and their lowest form can lie well under it. A site alone was relaxed once from the clean stack's structure, with no search for lower forms. Against 10 measured activation energies of H₂'s reaction with dangling bonds and of the H's loss, with zero-point terms, HSE06 was 0.35 eV off on average (16% of their size). That missed our marks, but beat predicting no change between like cases. The others' mean misses were: HISS 0.36 eV (17%), r²SCAN 0.39 eV (18%). At the Si and Ge of a channel, its barriers counted from H₂ in the gas were on average 0.33 eV too low (21%), and its energies to free an H atom 0.48 eV too high (18%). Some of the measured barriers count from H₂ dissolved in the oxide, which could move that first error by 0.1 eV (6%) either way. Those are all in Si, SiGe, SiC or SiO₂, and no other material's, passivant's or step's energy was checked."], "members": [{"member": "0%: a vacancy of O, with Si", "note": "In HSE06 and r²SCAN an atom over 5 Å away moves by over 0.4 Å between the ends, so the energies may include a change in the stack itself. The two paths differ in whether O173–Hf208, Hf239–O273 and Hf239–O286 change, so some of the functionals' spread may come from that.", "HSE06": 0.92, "HISS": 0.91, "r²SCAN": 0.88, "r²SCAN+rVV10": 0.89, "RPBE": 1.11}, {"member": "25%: a vacancy of O, with Si₀.₇₅Ge₀.₂₅", "note": "In HSE06 and r²SCAN an atom over 5 Å away moves by over 0.4 Å between the ends, so the energies may include a change in the stack itself. The two paths differ in whether O190–Hf230 changes, so some of the functionals' spread may come from that.", "HSE06": 0.98, "HISS": 0.95, "r²SCAN": 0.93, "r²SCAN+rVV10": 0.93, "RPBE": 1.19}], "agreement": {"margin": 0.05, "all methods": {"on_each_member's_sign": {"agree": 2, "disagree": 0}, "on_each_pair's_order": {"agree": 0, "disagree": 0, "too_close_to_tell": 1}}, "HISS against HSE06": {"on_each_member's_sign": {"agree": 2, "disagree": 0}, "on_each_pair's_order": {"agree": 0, "disagree": 0, "too_close_to_tell": 1}, "mean_difference": -0.02, "mean_absolute_difference_as_percent_of_the_mean_size": 2.1, "mean_absolute_difference_in_changes_between_members_as_percent_of_their_mean_size": 33.3}, "r²SCAN against HSE06": {"on_each_member's_sign": {"agree": 2, "disagree": 0}, "on_each_pair's_order": {"agree": 0, "disagree": 0, "too_close_to_tell": 1}, "mean_difference": -0.045, "mean_absolute_difference_as_percent_of_the_mean_size": 4.7, "mean_absolute_difference_in_changes_between_members_as_percent_of_their_mean_size": 16.7}, "r²SCAN+rVV10 against HSE06": {"on_each_member's_sign": {"agree": 2, "disagree": 0}, "on_each_pair's_order": {"agree": 0, "disagree": 0, "too_close_to_tell": 1}, "mean_difference": -0.04, "mean_absolute_difference_as_percent_of_the_mean_size": 4.2, "mean_absolute_difference_in_changes_between_members_as_percent_of_their_mean_size": 33.3}, "RPBE against HSE06": {"on_each_member's_sign": {"agree": 2, "disagree": 0}, "on_each_pair's_order": {"agree": 1, "disagree": 0}, "mean_difference": 0.2, "mean_absolute_difference_as_percent_of_the_mean_size": 21.1, "mean_absolute_difference_in_changes_between_members_as_percent_of_their_mean_size": 33.3}}}, {"quantity": "the reverse barrier, in eV", "methods_and_checks": ["Plane-wave PAW DFT, with waves that fade out about a cutoff of 510 eV and end at 561, the one k-point (¼, ¼, ¼) and 0.01 eV of Gaussian smearing. A learned potential proposed each route, and r²SCAN and HSE06 each relaxed its ends and its elastic band, unless a member's note says otherwise. The other hybrids are single points on HSE06's path, and the other functionals on r²SCAN's. Each member has its own lowest route, so the partner atoms can differ, as well as what the series changes. A route has a start and an end. Each is this route's own local minimum, with the reactants or the products side by side, and their lowest form can lie well under it. A site alone was relaxed once from the clean stack's structure, with no search for lower forms. Against 10 measured activation energies of H₂'s reaction with dangling bonds and of the H's loss, with zero-point terms, HSE06 was 0.35 eV off on average (16% of their size). That missed our marks, but beat predicting no change between like cases. The others' mean misses were: HISS 0.36 eV (17%), r²SCAN 0.39 eV (18%). At the Si and Ge of a channel, its barriers counted from H₂ in the gas were on average 0.33 eV too low (21%), and its energies to free an H atom 0.48 eV too high (18%). Some of the measured barriers count from H₂ dissolved in the oxide, which could move that first error by 0.1 eV (6%) either way. Those are all in Si, SiGe, SiC or SiO₂, and no other material's, passivant's or step's energy was checked."], "members": [{"member": "0%: a vacancy of O, with Si", "note": "In HSE06 and r²SCAN an atom over 5 Å away moves by over 0.4 Å between the ends, so the energies may include a change in the stack itself. The two paths differ in whether O173–Hf208, Hf239–O273 and Hf239–O286 change, so some of the functionals' spread may come from that.", "HSE06": 3.53, "HISS": 3.98, "r²SCAN": 3.42, "r²SCAN+rVV10": 3.37, "RPBE": 2.69}, {"member": "25%: a vacancy of O, with Si₀.₇₅Ge₀.₂₅", "note": "In HSE06 and r²SCAN an atom over 5 Å away moves by over 0.4 Å between the ends, so the energies may include a change in the stack itself. The two paths differ in whether O190–Hf230 changes, so some of the functionals' spread may come from that.", "HSE06": 3.37, "HISS": 3.83, "r²SCAN": 3.28, "r²SCAN+rVV10": 3.21, "RPBE": 2.55}], "agreement": {"margin": 0.05, "all methods": {"on_each_member's_sign": {"agree": 2, "disagree": 0}, "on_each_pair's_order": {"agree": 1, "disagree": 0}}, "HISS against HSE06": {"on_each_member's_sign": {"agree": 2, "disagree": 0}, "on_each_pair's_order": {"agree": 1, "disagree": 0}, "mean_difference": 0.455, "mean_absolute_difference_as_percent_of_the_mean_size": 13.2, "mean_absolute_difference_in_changes_between_members_as_percent_of_their_mean_size": 6.2}, "r²SCAN against HSE06": {"on_each_member's_sign": {"agree": 2, "disagree": 0}, "on_each_pair's_order": {"agree": 1, "disagree": 0}, "mean_difference": -0.1, "mean_absolute_difference_as_percent_of_the_mean_size": 2.9, "mean_absolute_difference_in_changes_between_members_as_percent_of_their_mean_size": 12.5}, "r²SCAN+rVV10 against HSE06": {"on_each_member's_sign": {"agree": 2, "disagree": 0}, "on_each_pair's_order": {"agree": 1, "disagree": 0}, "mean_difference": -0.16, "mean_absolute_difference_as_percent_of_the_mean_size": 4.6, "mean_absolute_difference_in_changes_between_members_as_percent_of_their_mean_size": 0.0}, "RPBE against HSE06": {"on_each_member's_sign": {"agree": 2, "disagree": 0}, "on_each_pair's_order": {"agree": 1, "disagree": 0}, "mean_difference": -0.83, "mean_absolute_difference_as_percent_of_the_mean_size": 24.1, "mean_absolute_difference_in_changes_between_members_as_percent_of_their_mean_size": 12.5}}}, {"quantity": "the reaction energy, in eV", "methods_and_checks": ["Plane-wave PAW DFT, with waves that fade out about a cutoff of 510 eV and end at 561, the one k-point (¼, ¼, ¼) and 0.01 eV of Gaussian smearing. A learned potential proposed each route, and r²SCAN and HSE06 each relaxed its ends and its elastic band, unless a member's note says otherwise. The other hybrids are single points on HSE06's path, and the other functionals on r²SCAN's. Each member has its own lowest route, so the partner atoms can differ, as well as what the series changes. A route has a start and an end. Each is this route's own local minimum, with the reactants or the products side by side, and their lowest form can lie well under it. A site alone was relaxed once from the clean stack's structure, with no search for lower forms. Against 10 measured activation energies of H₂'s reaction with dangling bonds and of the H's loss, with zero-point terms, HSE06 was 0.35 eV off on average (16% of their size). That missed our marks, but beat predicting no change between like cases. The others' mean misses were: HISS 0.36 eV (17%), r²SCAN 0.39 eV (18%). At the Si and Ge of a channel, its barriers counted from H₂ in the gas were on average 0.33 eV too low (21%), and its energies to free an H atom 0.48 eV too high (18%). Some of the measured barriers count from H₂ dissolved in the oxide, which could move that first error by 0.1 eV (6%) either way. Those are all in Si, SiGe, SiC or SiO₂, and no other material's, passivant's or step's energy was checked."], "members": [{"member": "0%: a vacancy of O, with Si", "note": "In HSE06 and r²SCAN an atom over 5 Å away moves by over 0.4 Å between the ends, so the energies may include a change in the stack itself. The two paths differ in whether O173–Hf208, Hf239–O273 and Hf239–O286 change, so some of the functionals' spread may come from that.", "HSE06": -2.61, "HISS": -3.06, "r²SCAN": -2.53, "r²SCAN+rVV10": -2.49, "RPBE": -1.58}, {"member": "25%: a vacancy of O, with Si₀.₇₅Ge₀.₂₅", "note": "In HSE06 and r²SCAN an atom over 5 Å away moves by over 0.4 Å between the ends, so the energies may include a change in the stack itself. The two paths differ in whether O190–Hf230 changes, so some of the functionals' spread may come from that.", "HSE06": -2.4, "HISS": -2.87, "r²SCAN": -2.35, "r²SCAN+rVV10": -2.28, "RPBE": -1.36}], "agreement": {"margin": 0.05, "all methods": {"on_each_member's_sign": {"agree": 2, "disagree": 0}, "on_each_pair's_order": {"agree": 1, "disagree": 0}}, "HISS against HSE06": {"on_each_member's_sign": {"agree": 2, "disagree": 0}, "on_each_pair's_order": {"agree": 1, "disagree": 0}, "mean_difference": -0.46, "mean_absolute_difference_as_percent_of_the_mean_size": 18.4, "mean_absolute_difference_in_changes_between_members_as_percent_of_their_mean_size": 9.5}, "r²SCAN against HSE06": {"on_each_member's_sign": {"agree": 2, "disagree": 0}, "on_each_pair's_order": {"agree": 1, "disagree": 0}, "mean_difference": 0.065, "mean_absolute_difference_as_percent_of_the_mean_size": 2.6, "mean_absolute_difference_in_changes_between_members_as_percent_of_their_mean_size": 14.3}, "r²SCAN+rVV10 against HSE06": {"on_each_member's_sign": {"agree": 2, "disagree": 0}, "on_each_pair's_order": {"agree": 1, "disagree": 0}, "mean_difference": 0.12, "mean_absolute_difference_as_percent_of_the_mean_size": 4.8, "mean_absolute_difference_in_changes_between_members_as_percent_of_their_mean_size": 0.0}, "RPBE against HSE06": {"on_each_member's_sign": {"agree": 2, "disagree": 0}, "on_each_pair's_order": {"agree": 1, "disagree": 0}, "mean_difference": 1.03, "mean_absolute_difference_as_percent_of_the_mean_size": 41.3, "mean_absolute_difference_in_changes_between_members_as_percent_of_their_mean_size": 4.8}}}, {"quantity": "the top's height over the separated reactants, with the site neutral, any molecule in the gas and any carrier at the band edge of the material that each member names, in eV", "methods_and_checks": ["Plane-wave PAW DFT, with waves that fade out about a cutoff of 510 eV and end at 561, the one k-point (¼, ¼, ¼) and 0.01 eV of Gaussian smearing. A learned potential proposed each route, and r²SCAN and HSE06 each relaxed its ends and its elastic band, unless a member's note says otherwise. The other hybrids are single points on HSE06's path, and the other functionals on r²SCAN's. Each member has its own lowest route, so the partner atoms can differ, as well as what the series changes. A route has a start and an end. Each is this route's own local minimum, with the reactants or the products side by side, and their lowest form can lie well under it. A site alone was relaxed once from the clean stack's structure, with no search for lower forms. Against 10 measured activation energies of H₂'s reaction with dangling bonds and of the H's loss, with zero-point terms, HSE06 was 0.35 eV off on average (16% of their size). That missed our marks, but beat predicting no change between like cases. The others' mean misses were: HISS 0.36 eV (17%), r²SCAN 0.39 eV (18%). At the Si and Ge of a channel, its barriers counted from H₂ in the gas were on average 0.33 eV too low (21%), and its energies to free an H atom 0.48 eV too high (18%). Some of the measured barriers count from H₂ dissolved in the oxide, which could move that first error by 0.1 eV (6%) either way. Those are all in Si, SiGe, SiC or SiO₂, and no other material's, passivant's or step's energy was checked."], "members": [{"member": "0%: a vacancy of O, with Si", "note": "In HSE06 and r²SCAN an atom over 5 Å away moves by over 0.4 Å between the ends, so the energies may include a change in the stack itself. The two paths differ in whether O173–Hf208, Hf239–O273 and Hf239–O286 change, so some of the functionals' spread may come from that.", "HSE06": 0.75, "HISS": 0.73, "r²SCAN": 0.57, "r²SCAN+rVV10": 0.42, "RPBE": 1.18}, {"member": "25%: a vacancy of O, with Si₀.₇₅Ge₀.₂₅", "note": "In HSE06 and r²SCAN an atom over 5 Å away moves by over 0.4 Å between the ends, so the energies may include a change in the stack itself. The two paths differ in whether O190–Hf230 changes, so some of the functionals' spread may come from that.", "HSE06": 0.83, "HISS": 0.78, "r²SCAN": 0.62, "r²SCAN+rVV10": 0.48, "RPBE": 1.27}], "agreement": {"margin": 0.05, "all methods": {"on_each_member's_sign": {"agree": 2, "disagree": 0}, "on_each_pair's_order": {"agree": 0, "disagree": 0, "too_close_to_tell": 1}}, "HISS against HSE06": {"on_each_member's_sign": {"agree": 2, "disagree": 0}, "on_each_pair's_order": {"agree": 0, "disagree": 0, "too_close_to_tell": 1}, "mean_difference": -0.035, "mean_absolute_difference_as_percent_of_the_mean_size": 4.4, "mean_absolute_difference_in_changes_between_members_as_percent_of_their_mean_size": 37.5}, "r²SCAN against HSE06": {"on_each_member's_sign": {"agree": 2, "disagree": 0}, "on_each_pair's_order": {"agree": 0, "disagree": 0, "too_close_to_tell": 1}, "mean_difference": -0.195, "mean_absolute_difference_as_percent_of_the_mean_size": 24.7, "mean_absolute_difference_in_changes_between_members_as_percent_of_their_mean_size": 37.5}, "r²SCAN+rVV10 against HSE06": {"on_each_member's_sign": {"agree": 2, "disagree": 0}, "on_each_pair's_order": {"agree": 1, "disagree": 0}, "mean_difference": -0.34, "mean_absolute_difference_as_percent_of_the_mean_size": 43.0, "mean_absolute_difference_in_changes_between_members_as_percent_of_their_mean_size": 25.0}, "RPBE against HSE06": {"on_each_member's_sign": {"agree": 2, "disagree": 0}, "on_each_pair's_order": {"agree": 1, "disagree": 0}, "mean_difference": 0.435, "mean_absolute_difference_as_percent_of_the_mean_size": 55.1, "mean_absolute_difference_in_changes_between_members_as_percent_of_their_mean_size": 12.5}}}]}